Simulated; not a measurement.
{"formula": "CrFe2B4", "space_group": "Immm", "property": "Bader charges", "method": {"name": "r²SCAN, with Bader's analysis of the density", "program": "our DFT code", "known_error": "In our tests on over 100 crystals, our DFT code's and VASP's mean charges of an element differed by 0.01 e in the median, and by about 0.3 e at most, in perchlorates, where our DFT code's match a calculation with all the electrons."}, "notes": ["Sites are numbered by element in the order of the structure's list, and are given only where an element's atoms differ by 0.05 e or more.", "A Bader charge is not an oxidation state: in a salt it's usually smaller, and in an alloy it also counts how the atoms share the space.", "Our own script averages the atoms' charges, and gives any maximum of the density on a bond between two like atoms of a non-metal or metalloid to those atoms.", "Electrons between the atoms, as in an electride, count as an atom's unless the density has a maximum there.", "The remaining notes are on the crystal's structure and ground state.", "r²SCAN puts the magnetic metals Cr, Fe and Co too low in energy beside many of their compounds, so one that has been made can seem unstable, most of all where that element is among its competing phases.", "r²SCAN can give a metal moments that are too large, or that the real one lacks, and can choose the wrong order."], "values": {"mean_charges_e": {"Cr": 1.12, "Fe": 0.49, "B": -0.52}, "charges_of_unlike_sites_e": {"B1": -0.59, "B2": -0.46}, "mean_basin_volumes_Å3": {"Cr": 8.0, "Fe": 9.0, "B": 7.3}}, "structure": {"cell": {"a": 2.989, "b": 2.954, "c": 12.474}, "sites": [["Cr", "2a", 0, 0, 0], ["Fe", "4j", 0.5, 0, 0.3157], ["B", "4i", 0, 0, 0.4317], ["B", "4j", 0.5, 0, 0.1463]], "relaxed_in": "r²SCAN", "starting_structure": "a calculated one, made by putting other elements into a structure from the Materials Project or the Crystallography Open Database and relaxing it with the learned potential PET-OMat"}, "ground_state": {"method": "r²SCAN", "program": "our DFT code", "energy_above_hull_meV_per_atom": 10, "magnetic_order": "antiferromagnetic"}, "run_times": {"this_property": ["Our DFT code, r²SCAN single point with Bader charges (14 atoms, 792 k-points, spin-polarised): 61 s on 16 vCPUs (AMD EPYC)."]}}